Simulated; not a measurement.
{"formula": "Y5In2Bi", "space_group": "I4/mcm", "property": "electric field gradients and quadrupole couplings", "method": {"name": "r²SCAN", "program": "dft", "known_error": "In our tests on 74 crystals, none a known magnet or with a U, 83 quadrupole couplings lay typically 10% from the measured ones, but small ones can be far off, and in four salts with nearly degenerate d orbitals Fe's Mössbauer splittings were mostly 1.6 to 3 times too large."}, "notes": ["The gradients are for atoms at rest. Vzz is the tensor's principal value of largest size. A coupling is the size of eQVzz/h, for the isotope's tabulated quadrupole moment Q (Stone, IAEA, INDC(NDS)-0833, 2021, and for Bi arXiv:2503.19488). A site's number counts its element's sites in the structure's order. The gradients are calculated with harder PAW data than usual, which can change the gradients at elements other than Bi by about a tenth.", "Spin–orbit coupling is left out, which can move the gradients at and beside In and Bi. In our tests it moved some heavy elements' by next to nothing, and Bi's in Bi₂Se₃ by over half.", "The gradients are those of the magnetic state, whose order, uneven filling of the orbitals or slight distortion can give a site a gradient or an asymmetry that the structure's symmetry forbids. Where it makes a site's atoms differ, the largest is given. An NQR line leaves out the hyperfine field of that order, which would split it."], "caution": "Some of these results are doubtful; see the notes after them.", "values": {"sites": {"Y1": {"Vzz_1e21_V_per_m2": 13.9, "asymmetry": 0.0}, "Y2": {"Vzz_1e21_V_per_m2": 3.04, "asymmetry": 0.62}, "In": {"Vzz_1e21_V_per_m2": 9.68, "asymmetry": 0.83, "isotope": "115In", "quadrupole_coupling_size_MHz": 181, "highest_NQR_line_MHz": 28.4}, "Bi": {"Vzz_1e21_V_per_m2": 2.28, "asymmetry": 0.0, "Vzz_axis": "along c (towards a neighbouring Y)", "isotope": "209Bi", "quadrupole_coupling_size_MHz": 23.2, "highest_NQR_line_MHz": 3.87}}}, "structure": {"cell": {"a": 8.18, "c": 13.963}, "sites": [["Y", "4c", 0, 0, 0], ["Y", "16l", 0.1591, 0.6591, 0.149], ["In", "8h", 0.3651, 0.8651, 0], ["Bi", "4a", 0, 0, 0.25]], "relaxed_in": "r²SCAN", "starting_structure": "a calculated one from the Alexandria database"}, "ground_state": {"method": "r²SCAN", "program": "dft", "energy_above_hull_meV_per_atom": 38, "magnetic_order": "ferromagnetic"}, "notes_on_the_results": {"notes": ["By Löwdin's projections, Bi's p orbital along the axis of Vzz holds 1.29 electrons, and the two across it 1.29 each on average. These counts move charge from anions to cations, so they compare only between sites with like neighbours, and to about 0.03 electron. In our tests an imbalance of under 0.2 electron followed the gradient poorly.", "At Y1, Y2 and In, a coarser mesh of k-points may change the gradient by up to a quarter, or by 0.04 × 10²¹ V/m² where it is small.", "Where the asymmetry is near 1, Vzz's sign and axis say little.", "The remaining notes are on the crystal's structure and ground state.", "DFT often gives a metal weak moments that the real one lacks, so this one's may not be real."]}, "run_times": {"this_property": ["r²SCAN single point with electric field gradients, 2 runs (16 atoms, spin-polarised, 800 eV cutoff): 2.0 min (200 k-points) and 3.5 min (432 k-points) on 16 vCPUs (AMD EPYC).", "r²SCAN single point (16 atoms, 200 k-points, spin-polarised): 60 s on 16 vCPUs (AMD EPYC).", "Together these used 1.7 vCPU-hours."]}}